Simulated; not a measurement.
{"formula": "C15H11Br2CuN2O", "space_group": "P-1", "property": "relaxed structure and formation energy", "method": {"name": "r²SCAN+rVV10", "program": "dft", "known_error": "On molecular and organic crystals with hydrogen in our tests, none with a Hubbard U, it put 14 formation energies 0.1 eV per atom below their measured enthalpies, and made volumes 5% too small, on average. Its competing phases and elements may have used any of our builds. Put on one zero, their energies agreed within 0.13 meV per atom in nine of ten, but about one magnetic run in fifty ended in another state."}, "notes": ["The hull is built from a list of measured and predicted phases of these elements, in the same method. Most of those were relaxed by a learned potential and then loosely by DFT, which in a few left the potential's cell as it was.", "In our tests the cohesive energies of 22 transition metals missed by 0.4 eV per atom on average, and a compound carries its elements' errors in proportion.", "The formation energy leaves out zero-point energy, which matters with so much hydrogen.", "The cohesive energy is relative to free atoms, and not to free molecules.", "An organic compound can lie far above the hull and still keep, since its bonds change only over high barriers.", "The groups are judged by their atoms' distances, and leave out bonds to metals.", "A label such as N1 counts that element's sites, in the structure's order.", "The formation energy is relative to N₂ molecules, H₂ molecules, fcc Cu, graphite, O₂ molecules and solid Br₂.", "Our list of phases has no other structure of this formula, so none was compared.", "r²SCAN binds monovalent Cu in oxides too weakly against divalent Cu and the metal, by about 0.1 eV for each Cu atom in our test against measurement. So it makes Cu₂O unstable against CuO and Cu, though the real one is stable. r²SCAN binds monovalent Cu in halides too weakly against divalent Cu and the metal, by 0.3 to 0.5 eV for each Cu atom in our tests against measurement. So it makes the real CuCl, CuBr and CuI unstable, and halides with less Cu too stable.", "r²SCAN+rVV10 puts Cu's and Ag's filled d levels too high, so such a compound's gap is typically 0.6 to 1.1 eV too narrow, and can close."], "caution": "Some of these results are doubtful; see the notes after them.", "structure": {"cell": {"a": 8.435, "b": 9.25, "c": 10.127, "alpha": 91.08, "beta": 96.65, "gamma": 114.52}, "sites": [["N", "2i", 0.1566, 0.4271, 0.0096], ["N", "2i", 0.2992, 0.6597, 0.7436], ["H", "2i", 0.012, 0.3123, 0.1609], ["H", "2i", 0.0784, 0.7726, 1.0063], ["H", "2i", 0.104, 0.2017, 0.0772], ["H", "2i", 0.1796, 0.8301, 0.3888], ["H", "2i", 0.28, 0.0877, 0.5206], ["H", "2i", 0.3265, 0.8091, 0.1976], ["H", "2i", 0.3289, 0.4366, 0.2651], ["H", "2i", 0.353, 0.1385, 0.028], ["H", "2i", 0.3699, 0.3563, 0.6564], ["H", "2i", 0.4281, 0.9505, 0.8675], ["H", "2i", 0.4699, 0.6728, 0.5416], ["Cu", "2i", 0.1035, 0.5422, 0.6097], ["C", "2i", 0.0416, 0.2841, 0.0642], ["C", "2i", 0.1312, 0.468, 0.8829], ["C", "2i", 0.2867, 0.9346, 0.3614], ["C", "2i", 0.2919, 0.6131, 0.8639], ["C", "2i", 0.321, 0.5336, 0.0738], ["C", "2i", 0.3432, 0.0798, 0.4351], ["C", "2i", 0.348, 0.2379, 0.8381], ["C", "2i", 0.369, 0.9234, 0.2525], ["C", "2i", 0.3972, 0.5277, 0.2006], ["C", "2i", 0.4082, 0.6527, 0.9889], ["C", "2i", 0.4232, 0.2316, 0.9661], ["C", "2i", 0.4345, 0.3554, 0.7551], ["C", "2i", 0.4406, 0.7968, 0.7115], ["C", "2i", 0.4815, 0.2136, 0.4007], ["C", "2i", 0.4955, 0.9429, 0.7846], ["O", "2i", 0.0025, 0.4009, 0.7981], ["Br", "2i", 0.0985, 0.3414, 0.4559], ["Br", "2i", 0.1226, 0.0768, 0.7718]], "relaxed_in": "r²SCAN+rVV10", "before_relaxation": {"source": "a measured one from the Crystallography Open Database", "space_group": "P-1", "cell": {"a": 8.554, "b": 9.504, "c": 10.146, "alpha": 90.5, "beta": 96.47, "gamma": 115.48}, "sites": [["N", "2i", 0.1627, 0.429, 0.0139], ["N", "2i", 0.3001, 0.663, 0.7468], ["H", "2i", 0.0217, 0.3144, 0.1536], ["H", "2i", 0.0587, 0.7633, 0.9899], ["H", "2i", 0.1036, 0.2199, 0.0828], ["H", "2i", 0.1917, 0.8451, 0.3821], ["H", "2i", 0.2768, 0.0832, 0.497], ["H", "2i", 0.3412, 0.8284, 0.2095], ["H", "2i", 0.3473, 0.4538, 0.2573], ["H", "2i", 0.3614, 0.1521, 0.0222], ["H", "2i", 0.3749, 0.3498, 0.6711], ["H", "2i", 0.4346, 0.9504, 0.8537], ["H", "2i", 0.4917, 0.6948, 0.5601], ["Cu", "2i", 0.1007, 0.5445, 0.6098], ["C", "2i", 0.0477, 0.2882, 0.0698], ["C", "2i", 0.1338, 0.4679, 0.8866], ["C", "2i", 0.2842, 0.9338, 0.3586], ["C", "2i", 0.2951, 0.6142, 0.8649], ["C", "2i", 0.3274, 0.5364, 0.0755], ["C", "2i", 0.3353, 0.0766, 0.427], ["C", "2i", 0.3444, 0.2355, 0.8404], ["C", "2i", 0.373, 0.9244, 0.2543], ["C", "2i", 0.4047, 0.5323, 0.2021], ["C", "2i", 0.4135, 0.6536, 0.9898], ["C", "2i", 0.4201, 0.2305, 0.9674], ["C", "2i", 0.4295, 0.3509, 0.756], ["C", "2i", 0.4437, 0.8007, 0.7147], ["C", "2i", 0.4728, 0.2101, 0.3923], ["C", "2i", 0.4923, 0.9437, 0.7833], ["O", "2i", 0.0056, 0.4014, 0.8051], ["Br", "2i", 0.1059, 0.3506, 0.4584], ["Br", "2i", 0.1204, 0.0754, 0.7758]]}}, "values": {"formation_energy_eV_per_atom": -0.063, "energy_above_hull_meV_per_atom": 272, "cohesive_energy_eV_per_atom": 5.09, "band_gap_eV": 0.52, "gap_is_direct": false, "least_direct_gap_eV": 0.54, "density_g_per_cm3": 2.14, "volume_Å3_per_atom": 11.13, "magnetic_order": "none", "covalent_groups_of_non_metals_per_formula_unit": {"C15H11BrN2O": 1}, "dimensions_of_bonding": 0, "is_polar": false, "nearest_neighbours_Å": {"H–C": 1.08, "C–O": 1.23, "N–C": 1.3, "C–C": 1.38, "C–Br": 1.9, "N–Cu": 1.92, "Cu–Br": 2.39}, "neighbours": {"N1": "3 C (1 at 1.36, 1 at 1.40 and 1 at 1.44 Å)", "N2": "2 C at 1.30 and 1.41 Å (122° apart) and 1 Cu at 1.92 Å", "H1, H2, H3, H4, H5, H6, H7, H8, H9, H10 and H11": "1 C at 1.08 to 1.09 Å", "Cu": "1 N at 1.92 Å, 1 O at 2.37 Å, 2 Br at 2.39 and 2.41 Å and 1 Cu at 2.55 Å [CuNOBr₂, with angles of 80 to 123°]", "C1": "3 H at 1.09 Å and 1 N at 1.44 Å", "C2": "1 O at 1.23 Å, 1 N at 1.36 Å and 1 C at 1.50 Å", "C3, C6, C8, C9, C11, C12, C14 and C15": "1 H at 1.08 to 1.09 Å and 2 C at 1.38 to 1.40 Å (C–C–C 118 to 120°)", "C4, C5 and C13": "1 N at 1.30 to 1.41 Å and 2 C at 1.38 to 1.50 Å", "C7": "2 C at 1.39 Å (122° apart) and 1 Br at 1.90 Å", "C10": "3 C (1 at 1.39, 1 at 1.42 and 1 at 1.45 Å)", "O": "1 C at 1.23 Å and 1 Cu at 2.37 Å (C–O–Cu 101°)", "Br1": "2 Cu at 2.39 and 2.41 Å (64° apart)", "Br2": "1 C at 1.90 Å"}, "lowest_mixture_of_other_formulas": [{"formula": "C", "share_of_atoms": 0.461}, {"formula": "NH4Br", "space_group": "P-43m", "share_of_atoms": 0.375, "formation_energy_eV_per_atom": -0.6, "structure_is_from": "the Materials Project"}, {"formula": "H2O", "space_group": "R-3", "share_of_atoms": 0.094, "formation_energy_eV_per_atom": -1.067, "structure_is_from": "the Materials Project"}, {"formula": "CH4", "space_group": "I-43m", "share_of_atoms": 0.039, "formation_energy_eV_per_atom": -0.258, "structure_is_from": "the Materials Project"}, {"formula": "Cu", "share_of_atoms": 0.031}], "energy_above_that_mixture_meV_per_atom": 272}, "measured": ["Measured at 100 K: a = 8.554 Å, b = 9.504 Å, c = 10.146 Å, α = 90.50°, β = 96.47° and γ = 115.48° (Smirnov et al., New Journal of Chemistry, 2019; COD 7057914). The relaxed volume is 3.6% smaller. In the measured cell, the relaxed fractional coordinates put every atom but H within 0.11 Å of its measured place, and every H within 0.27 Å. A measured place of H is often rough, above all where it was found with X-rays, which hardly see H and put it too near the atom that it is bonded to."], "notes_on_the_results": {"notes": ["DFT reaches this structure both by itself and after a learned potential has taken the relaxation's first steps. No distortion of lower symmetry was looked for, except any that an order of spins or orbitals brings, so the crystal may be unstable against one.", "With a gap as narrow as this crystal's, r²SCAN+rVV10 can put the wrong valley lowest, as it does in Ge.", "Through its 1 N, 1 O and 2 Br, Cu shares an edge with 1 Cu. That count leaves out C.", "The strongest bonds, judged by their lengths, form separate Cu₂C₃₀O₂N₄H₂₂Br₄ groups, and the shortest contact between those is H–H at 2.50 Å. Between atoms other than H it is N–O at 3.22 Å.", "No lower state came from starting with parallel or opposed spins.", "The band gap is indirect, from the zone-boundary point k = (0.5, 0, 0) to the zone-boundary point k = (0, 0.5, 0). The least direct gap lies at the zone-boundary point k = (0, 0.5, 0). Here k is in the reciprocal axes of the conventional cell."]}, "run_times": {"relaxation_and_ground_state": ["The learned potential PET-MAD, first guess at the structure, which DFT may not use (64 atoms): 31 s on 4 vCPUs (Intel Xeon).", "r²SCAN+rVV10 single point, 6 runs (64 atoms): from 9 s (3×3×3 k-mesh, light settings) to 45 s (3×3×3 k-mesh, spin-polarised, light settings) on 16 vCPUs, summing to 2.4 min.", "r²SCAN+rVV10 relaxation, 4 runs (64 atoms): from 18 s (36 k-points, 2 steps) to 76 s (24 k-points, 14 steps) on 16 vCPUs, summing to 2.9 min.", "r²SCAN+rVV10 single point with band energies, 2 runs (64 atoms, 48 k-points): 29 s (bands at 31 k-points) and 47 s (bands at 140 k-points) on 16 vCPUs (AMD EPYC).", "Together these used 1.8 vCPU-hours."]}}